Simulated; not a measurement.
{"formula": "ThSe", "space_group": "Fm-3m", "property": "plasma frequency and Fermi velocity", "method": {"name": "r²SCAN+rVV10", "program": "The DFT code and BoltzTraP2 26.3.1", "known_error": "In our tests on 28 metals, its plasma frequencies missed the measured ones by 13% in the median and were mostly too high, most of all in the magnets Fe and FeSn, at 1.7 and 2.6 times the measured."}, "notes": ["BoltzTraP2 interpolated the bands from 2024 irreducible k-points. The sums over the Fermi surface are at 300 K, without spin–orbit coupling. The plasma frequency is Drude's, unscreened. All electrons are taken to have one mean free path λ, which isn't calculated. Correlations that make electrons heavier are left out.", "The remaining notes are on the crystal's structure and ground state.", "A real form can lie above another if it is made at high pressure or temperature. DFT can also misrank two forms, as r²SCAN puts rutile above anatase, and hcp Co above bcc."], "structure": {"cell": {"a": 5.922}, "sites": [["Th", "4a", 0, 0, 0], ["Se", "4b", 0.5, 0.5, 0.5]], "relaxed_in": "r²SCAN+rVV10", "starting_structure": "a measured one from the Crystallography Open Database"}, "values": {"plasma_frequency_eV": 5.44, "rms_fermi_velocity_1e5_m_per_s": 6.59, "resistivity_times_mean_free_path_1e-16_ohm_m2": 11.4}, "ground_state": {"method": "r²SCAN+rVV10", "program": "dft", "energy_above_hull_meV_per_atom": 7, "magnetic_order": "none"}, "notes_on_the_results": {"notes": ["The remaining notes are on the crystal's structure and ground state.", "The crystal lies 7 meV per atom above another structure of this formula, one from our own calculations in space group P4/nmm."]}, "run_times": {"this_property": ["r²SCAN+rVV10 single point with band energies, 8 runs (2 atoms, 1,024 k-points): from 5 s (bands at 56 k-points) to 7 s (bands at 320 k-points) on 4 vCPUs (AMD EPYC), summing to 44 s.", "r²SCAN+rVV10 single point with band energies (2 atoms, 1,024 k-points, bands at 2,024 k-points): 6 s on 16 vCPUs (AMD EPYC).", "BoltzTraP2, band interpolation and Boltzmann transport, 5 runs (2 atoms, 3 bands): from 7 s (145 irreducible k-points) to 55 s (2,024 irreducible k-points) on 4 vCPUs, summing to 96 s.", "Together these used 11 vCPU-minutes."]}}